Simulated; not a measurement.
{"formula": "CsAgOsCl6", "space_group": "C2", "property": "orbital make-up of the electronic states", "method": {"name": "r²SCAN+rVV10, with Löwdin's projections of the states", "program": "our DFT code", "known_error": "In our tests on 61 crystals, our DFT code and VASP agreed within 0.05 eV on a centre and 1 point on a share nine times in ten, but another choice of orbitals often changes a share by 10 to 60% of itself, and typically moves a centre by 0.1 eV, or by 0.3 for an early metal's d and 0.7 for a metal's p."}, "notes": ["Our DFT code projects the states on free atoms' orbitals, made orthogonal by Löwdin's method, and our own script averages over energy, so counts and shares are approximate.", "A shell's centre is the mean energy of the middle 80% of its filled states, over all its element's atoms, and its marks are the means around their 10% and 90% points. Its count includes its share of the bonds, so a formally empty shell has one too.", "Energies are from the valence-band top, and states are counted down to −12 eV, or −17 for Cs 5p and Cl 3p. A shell may have gaps between its marks, so its centre is a mean and needn't be a level. Weight in a distant band can pull a mark far out, and the centre too.", "The shares of the highest filled and the lowest empty state are means over any states that are degenerate with them. Those within 0.3 eV can differ, since a flatter band nearby can outweigh that state.", "The rest of the states lies in shells that aren't named, such as most elements' outer s, or in no orbital, as between the atoms. Most metals' empty p shells aren't projected on, so their neighbours' counts and shares take in part of that weight.", "The empty d shell of Cs isn't projected on, so the other atoms' shares take in part of that weight.", "These states are calculated without spin–orbit coupling, which would split Cs 5p and Os 5d.", "The remaining notes are on the crystal's structure and ground state.", "Without a U, the gap in r²SCAN+rVV10 of a compound with moments on an open d shell can be several times too narrow.", "The magnetic orders were compared without spin–orbit coupling, which is strong on Os, and can change which is lowest.", "r²SCAN+rVV10 can choose the wrong magnetic order, or give one to a crystal that really has none."], "caution": "The crystal's structure or ground state is in some doubt; see the notes after the results.", "structure": {"cell": {"a": 7.003, "b": 10.964, "c": 7.388, "beta": 92.65}, "sites": [["Cs", "2a", 0, 0, 0], ["Ag", "2b", 0, 0.6971, 0.5], ["Os", "2b", 0, 0.3334, 0.5], ["Cl", "4c", 0.1516, 0.4866, 0.6701], ["Cl", "4c", 0.1681, 0.1877, 0.6734], ["Cl", "4c", 0.2466, 0.3258, 0.294]], "relaxed_in": "r²SCAN+rVV10", "starting_structure": "a calculated one from the Alexandria database"}, "values": {"filled_shells": {"Cs 5p": {"electrons_per_atom": 6.0, "centre_eV": -7.88, "lower_mark_eV": -7.9, "upper_mark_eV": -7.4}, "Ag 4d": {"electrons_per_atom": 9.9, "centre_eV": -2.21, "lower_mark_eV": -3.8, "upper_mark_eV": -0.9}, "Os 5d": {"electrons_per_atom": 6.0, "centre_eV": -3.55, "lower_mark_eV": -5.6, "upper_mark_eV": -0.4}, "Cl 3p": {"electrons_per_atom": 5.4, "centre_eV": -3.45, "lower_mark_eV": -5.5, "upper_mark_eV": -1.4}}, "shares_within_0.3_eV_of_the_valence_band_top_percent": {"Os 5d": 59, "Cl 3p": 33, "Ag 4d": 5, "the rest": 3}, "shares_within_0.3_eV_of_the_conduction_band_bottom_percent": {"Os 5d": 68, "Cl 3p": 27, "Ag 4d": 1, "the rest": 3}, "shares_of_the_highest_filled_state_percent": {"Os 5d": 58, "Cl 3p": 35, "Ag 4d": 5, "the rest": 2}, "shares_of_the_lowest_empty_state_percent": {"Os 5d": 67, "Cl 3p": 27, "Ag 4d": 2, "the rest": 4}}, "ground_state": {"method": "r²SCAN+rVV10", "program": "our DFT code", "energy_above_hull_meV_per_atom": 81, "magnetic_order": "antiferromagnetic"}, "notes_on_the_results": {"notes": ["The highest energy at which Cs 5p holds most of the states is −7.80 eV, and the next band begins 1.65 eV above that.", "The remaining notes are on the crystal's structure and ground state.", "The crystal's relaxation began in space group P312 with 9 atoms in the primitive cell, and didn't keep that symmetry.", "The pattern of the opposed spins is in doubt, since the order that was lowest in rougher runs seems to lack a change of structure by which the ground state gained.", "Against the structure on which the magnetic orders were first compared, the lowest one's relaxation strains the crystal by up to 5.7% and shifts atoms by up to 0.31 Å."]}, "run_times": {"this_property": ["Our DFT code, r²SCAN+rVV10 single point with density of states (36 atoms, 45 k-points, 288-point k-mesh for the density of states, spin-polarised): 16 min on 16 vCPUs (Intel Xeon)."]}}